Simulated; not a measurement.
{"film": "amorphous In–Ga–Zn oxide (In:Ga:Zn = 5:1:6)", "defect": "an oxygen vacancy", "method": "Plane-wave PAW DFT in VASP 6.6.1, with the potentials In_d, Ga_d_GW, Zn, O and H, at 450 eV, in a periodic amorphous cell of about 72 metal atoms, made self-consistent at the one k-point (¼, ¼, ¼). Each run begins with a rough one in PBEsol, which in a charged cell gives a BRMIX warning, as it starts from neutral atoms. Every run is a single point at a structure that r²SCAN relaxed in our DFT code, in a cell that a learned potential had quenched. A defect's structure is a minimum from a search about one site. It needn't be the lowest there, nor its charge the stable one. The cell has one defect for about 100 O, and a uniform background cancels any charge. Its O are matched to the perfect film's by the least movement, which also names any vacant site, and a distance from the defect is from the nearest of that site and its H. r²SCAN and LAK are meta-GGAs, and HSE06 is a screened hybrid. A shift is a core electron's binding energy, as XPS sees it, less its element's mean in the perfect cell. An initial-state shift has no hole, and is that of the depth of r²SCAN's 1s level, for the metals too. A shift with the hole comes from the cost in total energy of taking an electron from one atom's O 1s, In 3d, Ga 2p or Zn 2p shell and out of the cell, while the valence electrons relax, without spin, and the atoms and the other core electrons are held. That cost less the 1s level's depth is set against its mean over eight O, or two atoms of that metal, drawn at random from the perfect cell, and the difference is added to the initial-state shift. A defect's cell is aligned with the perfect one on the levels of the half of the atoms that lie furthest from the defect. The atoms described are any hydroxyl's O, the nearest metal to any H on metal and, where electrons are trapped, the nearby metal or pair of metals whose spheres gain most s electrons in r²SCAN. Beside an H, those must also match the metals that hold the electrons in our DFT code. If that leaves no O or no metal, the most changed one is added, which is that within 4 Å whose 1s level the defect moves most, up or down. In, Ga and Zn count as bonded to O within 2.65, 2.35 and 2.5 Å, and to H within 2.45, 2.2 and 2.25, and H to O within 1.3.", "film's_making": "The film is modelled by 7 cubic, periodic and stoichiometric cells of 162 atoms, with no surface and no hydrogen of their own. A learned potential cooled each from a melt, at 10 K/ps from 1,900 to 700 K, at no pressure. 1 more of this film's cells was dropped for beginning to crystallise. r²SCAN relaxed the cells to zero pressure, though a cube keeps a shear stress of about 1 GPa, and aged them: it put a vacancy (neutral, and +2) or a proton at each O, or a hydride beside each metal atom, relaxed, undid that and relaxed again, and kept any form that was over 0.04 eV lower with no O–O or metal–metal bond. A wider search can still find lower ones. A sputtered or ALD film isn't made so, and its structure may differ.", "known_errors": "An initial-state shift can have the wrong sign beside a defect: in our first 450 or so defects, r²SCAN's hole added 0.4 to 1.0 eV at a hydroxyl, and took 0.3 to 1.0 eV from a metal with trapped electrons, 0.2 ± 0.1 from a hydride's metal and 0.1 ± 0.2 from an O beside a vacancy. Beside a charged defect that was alone, with no free carriers, the shifts would be roughly 0.2 eV higher for each positive charge and lower for each negative one, which can be 100% of them, and that isn't added. The few drawn atoms leave the zero of the shifts with a hole unsure by about 0.04 eV, or 8% of a shift of 0.5 eV. In five defects' cells, a cutoff of 600 eV or four k-points moved r²SCAN's shifts by at most 0.01 eV, or 2% of their mean size. Between gases, such shifts were within about 5% of those of PySCF with all electrons, though each metal had only two or three gases. No larger cell was tried, and no second code has repeated a film.", "lab_check": "Against hydroxyls' measured O 1s shifts in eight crystalline hydroxides and oxyhydroxides, r²SCAN's were 14% (0.16 eV) off on average, mostly too small, which passes our bar of 25%. LAK's and HSE06's were 12% off. In amorphous InGaZnO₄, ZnGa₂O₄ and ZnAl₂O₄, seven separations of O 1s from a metal's line, less the same in that metal's own oxide, were 92% (0.23 eV) off in r²SCAN, which misses that bar, though the sources themselves scatter by 0.1 to 0.3 eV. The shifts of metal–metal bonds in GaSe and InSe had the right sign and were 33% too small, but are too few for a test. No shift at a vacancy or a hydride was checked.", "series": "XPS shifts: oxygen vacancies in amorphous In–Ga–Zn oxide (In:Ga:Zn = 5:1:6)", "cell": {"name": "cell 3, site 73", "atoms_with_no_defect": "In30 Ga6 Zn36 O90", "side_Å": 12.78, "film's_density_g/cm³": 6.14}, "charge": "+2", "metals_about_the_vacant_site_in_the_perfect_film": "InGaZn", "atoms_within_4_Å_of_the_defect_or_described_below,_by_their_numbers_in_this_cell,_xyz_in_Å": "the vacant site: 0.00 0.00 0.00; O 154: -0.52 -0.98 -1.85; Zn 60: 0.84 0.94 2.06; Ga 33: 1.95 -1.79 0.38; O 111: -0.38 2.48 -1.11; In 22: -1.21 0.93 -2.30; O 153: 1.93 -0.74 1.88; O 94: 0.49 -2.84 0.52; O 125: -0.97 1.52 2.35; O 101: 2.93 -0.90 -0.90; Zn 57: -1.00 -2.58 1.59; O 149: -2.42 -2.06 0.39; O 126: 2.25 2.00 1.29; Zn 52: -1.94 -2.23 -1.55; O 104: 0.89 0.97 -3.11; In 3: 1.59 2.51 -1.73; In 13: 1.08 -1.13 -3.33; In 26: -3.77 -0.55 0.84", "about_this_form": ["The perfect film here is a lower form of the cell, to which the search for this defect led, though the drawn atoms are the first form's."], "atoms": [{"line": "O 1s of atom 111", "is": "the most changed O within 4 Å", "neighbours_(and_how_many_O_each_metal_has)": "In at 2.07 Å (5 O), In at 2.07 Å (5 O), In at 2.12 Å (5 O)", "from_the_defect_Å": 2.74, "in_the_perfect_film": "In at 2.09 Å (5 O), In at 2.18 Å (6 O), In at 2.21 Å (5 O), Zn at 2.25 Å (4 O)", "moved_from_there_Å": 0.23, "initial-state_shift_in_r²SCAN_eV": 0.0, "of_which_the_change_from_the_perfect_film_eV": -0.67, "shift_with_the_hole_eV": {"r²SCAN": -0.1, "LAK": -0.06, "HSE06": -0.04}}, {"line": "Zn 2p of atom 52", "is": "the most changed metal within 4 Å", "neighbours": "O at 1.92, 2.00, 2.01 and 2.02 Å; nearest metal Zn at 2.86 Å", "from_the_defect_Å": 3.33, "in_the_perfect_film": "O at 1.97, 1.99, 2.00 and 2.04 Å; nearest metal Zn at 2.75 Å", "moved_from_there_Å": 0.29, "initial-state_shift_in_r²SCAN_eV": -0.31, "of_which_the_change_from_the_perfect_film_eV": -0.42, "shift_with_the_hole_eV": {"r²SCAN": -0.32, "LAK": -0.33, "HSE06": -0.32}}], "other_atoms_within_4_Å": {"columns": "the atom (and its neighbours), its distance from the defect in Å, its initial-state shift in r²SCAN, and the change in that from the perfect film, in eV", "rows": ["O 154 (In2Zn, was In2Zn2) 2.16 -0.54 -0.05", "Zn 60 (4 O) 2.41 -0.05 -0.01", "Ga 33 (4 O) 2.67 -0.08 0.04", "In 22 (5 O) 2.76 0.09 -0.26", "O 153 (GaZn2, was In2GaZn) 2.79 -0.08 -0.20", "O 94 (GaZn2, was InGaZn2) 2.92 0.08 -0.16", "O 125 (InZn2, was In2Zn2) 2.96 0.05 -0.12", "O 101 (In3Ga, was In2Ga) 3.19 0.10 0.21", "Zn 57 (3 O, was 4 O) 3.19 0.61 0.18", "O 149 (InZn3) 3.20 0.15 -0.08", "O 126 (In2Zn, was In3Zn) 3.27 -0.84 -0.36", "O 104 (In3Zn) 3.38 -0.19 -0.27", "In 3 (5 O, was 6 O) 3.44 -0.17 -0.18", "In 13 (5 O, was 6 O) 3.68 0.08 -0.24", "In 26 (5 O) 3.90 -0.15 -0.19"]}, "initial-state_shifts_in_r²SCAN_of_the_cell's_89_O": {"mean_change_from_the_perfect_film_of_the_9_within_4_Å_eV": -0.19, "greatest_eV": {"here": 0.83, "at_the_same_sites_in_the_perfect_film": 0.92}, "number_over_+0.8_eV": {"here": 2, "at_the_same_sites_in_the_perfect_film": 2}}, "rough_addition_to_the_shifts_beside_the_defect_if_it_were_alone,_with_no_background_or_free_carriers,_as_a_point_charge_in_the_film's_calculated_static_permittivity_eV": 0.39, "mean_seconds_for_one_hole_on_16_vCPUs,_with_the_last_two_starting_from_r²SCAN's_orbitals": {"the start in PBEsol": 270, "r²SCAN": 404, "LAK": 460, "HSE06": 2532}, "run_times": ["r²SCAN ground state, with core levels and field gradients, in VASP, 2 runs (161 to 162 atoms): 526 to 857 s each on 16 vCPUs (AMD EPYC, Intel Xeon).", "single points with a core hole in r²SCAN, then LAK, then HSE06, in VASP, 2 runs (161 atoms): 2,934 to 4,399 s each on 16 vCPUs (AMD EPYC, Intel Xeon).", "LAK ground state, with core levels and field gradients, in VASP (161 atoms): 986 s on 16 vCPUs (Intel Xeon).", "HSE06 ground state, with core levels and field gradients, in VASP (161 atoms): 3,548 s on 16 vCPUs (AMD EPYC)."]}